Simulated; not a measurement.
{"formula": "Ag3SBr", "space_group": "Cmcm", "property": "phonon spectrum", "method": {"name": "harmonic phonons by finite displacements in r²SCAN", "program": "Our DFT code for the forces and phonopy 4.13 for the interpolation, with our own scripts for the force constants and sums", "known_error": "In our tests of r²SCAN, 11 of 136 crystals with a measured structure had an imaginary mode, and in 7 crystals whose lowest mode was at 20i to 73i cm⁻¹, VASP's lay within 9 cm⁻¹ of it."}, "notes": ["The force constants are from frozen waves at 6 distinct wavevectors, on a superlattice that is at least 13 Å across.", "The LO–TO splitting is from Born charges and ε∞ found by perturbation theory in our DFT code with r²SCAN.", "The optical frequencies at Γ are without the shift of the longitudinal modes.", "The zone's boundary is listed only where a wave doubles the cell.", "The dispersion's lines are in the reciprocal axes of the conventional cell, and run from Γ up to the wave that doubles the primitive cell. A point with * is interpolated, which is least sure for the lowest branches, and can make a real mode imaginary. At ζ = 0 the longitudinal modes have their shift for that direction.", "A negative frequency is an imaginary one.", "Wavevectors q are in the reciprocal axes of the conventional cell.", "The remaining notes are on the crystal's structure and ground state.", "r²SCAN puts Cu's and Ag's filled d levels too high, so such a compound's gap is typically 0.6 to 1.1 eV too narrow, and can close."], "caution": "Some of these results are doubtful; see the notes after them.", "structure": {"cell": {"a": 9.629, "b": 9.574, "c": 9.78}, "sites": [["Ag", "8e", 0.1718, 0, 0], ["Ag", "8f", 0, 0.2945, -0.048], ["Ag", "8g", 0.2201, 0.2828, 0.25], ["S", "8d", 0.25, 0.25, 0], ["Br", "4c", 0, 0.4925, 0.25], ["Br", "4c", 0, 1.0099, 0.25]], "relaxed_in": "r²SCAN", "starting_structure": "a calculated one from the Materials Project"}, "values": {"has_imaginary_modes": true, "most_imaginary_frequency_cm-1": -47, "most_imaginary_at": "Γ", "highest_frequency_cm-1": 303, "optical_frequencies_at_gamma_cm-1": [-47, -44, -40, -39, -37, -31, -26, -25, -21, -17, -16, -16, 14, 16, 17, 18, 19, 21, 24, 26, 27, 36, 39, 39, 41, 50, 52, 58, 58, 60, 75, 81, 83, 85, 92, 95, 96, 107, 113, 124, 124, 131, 138, 141, 145, 234, 238, 238, 239, 254, 259, 277, 278, 286, 289, 293, 296], "highest_longitudinal_frequency_at_gamma_cm-1": 303, "frequencies_at_zone_boundary_cm-1": {"q = (0, 0, 1/2)": [-45, -45, -38, -38, -23, -23, -21, -21, -3, -3, 8, 8, 11, 11, 14, 14, 17, 17, 18, 18, 28, 28, 29, 29, 39, 39, 52, 52, 55, 55, 73, 73, 77, 77, 90, 90, 90, 90, 93, 93, 101, 101, 116, 116, 124, 124, 138, 138, 237, 237, 240, 240, 269, 269, 274, 274, 287, 287, 294, 294], "q = (1, 0, 0)": [-39, -39, -37, -34, -30, -29, -26, -25, -22, -21, -19, -14, -12, 13, 14, 17, 17, 18, 19, 20, 22, 30, 31, 32, 32, 33, 37, 46, 52, 53, 62, 67, 68, 78, 78, 79, 84, 88, 92, 95, 99, 113, 126, 131, 132, 136, 143, 143, 233, 240, 249, 253, 255, 256, 260, 276, 278, 292, 295, 299], "q = (1, 0, 1/2)": [-35, -35, -31, -31, -27, -27, -21, -21, -9, -9, -4, -4, 7, 7, 9, 9, 14, 14, 20, 20, 29, 29, 32, 32, 42, 42, 56, 56, 58, 58, 73, 73, 78, 78, 80, 80, 90, 90, 92, 92, 96, 96, 108, 108, 130, 130, 135, 135, 237, 237, 255, 255, 264, 264, 269, 269, 280, 280, 295, 295], "q = (1/2, 1/2, 0)": [-34, -33, -27, -25, -24, -20, -17, -17, -15, -14, -12, -9, -6, 2, 10, 11, 17, 18, 21, 23, 25, 32, 38, 40, 48, 52, 55, 60, 72, 73, 77, 77, 80, 80, 83, 85, 86, 88, 88, 94, 95, 96, 98, 102, 104, 108, 141, 141, 246, 247, 249, 250, 253, 257, 273, 274, 285, 289, 294, 294], "q = (1/2, 1/2, 1/2)": [-26, -26, -22, -22, -17, -17, -12, -12, -6, -6, -2, -2, 6, 6, 12, 12, 15, 15, 26, 26, 40, 40, 52, 52, 53, 53, 70, 70, 75, 75, 78, 78, 83, 83, 84, 84, 88, 88, 92, 92, 94, 94, 99, 99, 102, 102, 107, 107, 248, 248, 249, 249, 268, 268, 270, 270, 287, 287, 289, 289]}, "dispersion_cm-1": {"(ζ, 0, 0)": {"ζ = 0": [-44, -42, -40, -39, -37, -31, -26, -25, -21, -16, -16, -16, 0, 0, 0, 14, 16, 17, 18, 19, 21, 24, 26, 27, 36, 39, 39, 41, 50, 52, 58, 60, 65, 81, 83, 85, 92, 94, 95, 96, 107, 113, 124, 124, 131, 138, 141, 145, 234, 238, 239, 241, 254, 259, 277, 278, 289, 293, 296, 296], "ζ = 1/2*": [-37, -37, -34, -33, -30, -28, -19, -18, -18, -13, -13, -10, -3, 12, 13, 16, 17, 18, 19, 20, 22, 22, 27, 38, 39, 45, 49, 53, 54, 62, 72, 74, 81, 82, 85, 86, 86, 87, 91, 97, 97, 101, 102, 107, 126, 130, 141, 142, 239, 242, 247, 250, 255, 255, 270, 278, 285, 291, 292, 297], "ζ = 1": [-39, -39, -37, -34, -30, -29, -26, -25, -22, -21, -19, -14, -12, 13, 14, 17, 17, 18, 19, 20, 22, 30, 31, 32, 32, 33, 37, 46, 52, 53, 62, 67, 68, 78, 78, 79, 84, 88, 92, 95, 99, 113, 126, 131, 132, 136, 143, 143, 233, 240, 249, 253, 255, 256, 260, 276, 278, 292, 295, 299]}, "(0, ζ, 0)": {"ζ = 0": [-47, -44, -40, -37, -37, -31, -26, -24, -21, -17, -16, -16, 0, 0, 0, 14, 16, 17, 18, 19, 21, 24, 26, 27, 39, 39, 41, 45, 52, 52, 58, 59, 60, 75, 81, 83, 85, 95, 96, 107, 111, 113, 124, 124, 131, 138, 141, 145, 234, 238, 239, 243, 254, 259, 277, 278, 286, 293, 293, 296], "ζ = 1/2*": [-39, -38, -37, -29, -26, -25, -24, -19, -18, -17, -16, -9, -5, 11, 13, 14, 16, 17, 17, 20, 21, 28, 31, 31, 38, 42, 50, 56, 58, 63, 65, 72, 77, 81, 82, 83, 85, 87, 87, 91, 96, 100, 105, 114, 131, 135, 141, 143, 236, 245, 247, 249, 255, 256, 270, 277, 285, 290, 294, 296], "ζ = 1": [-39, -39, -37, -34, -30, -29, -26, -25, -22, -21, -19, -14, -12, 13, 14, 17, 17, 18, 19, 20, 22, 30, 31, 32, 32, 33, 37, 46, 52, 53, 62, 67, 68, 78, 78, 79, 84, 88, 92, 95, 99, 113, 126, 131, 132, 136, 143, 143, 233, 240, 249, 253, 255, 256, 260, 276, 278, 292, 295, 299]}, "(0, 0, ζ)": {"ζ = 0": [-47, -44, -39, -39, -34, -31, -26, -25, -21, -17, -16, -16, 0, 0, 0, 16, 17, 17, 18, 19, 21, 24, 26, 27, 36, 39, 39, 41, 50, 52, 58, 58, 60, 75, 81, 85, 87, 92, 96, 107, 113, 116, 124, 124, 131, 138, 141, 145, 236, 238, 238, 239, 254, 259, 277, 279, 286, 289, 293, 303], "ζ = 1/4*": [-46, -44, -39, -38, -25, -24, -24, -18, -16, -14, -14, 7, 7, 12, 16, 16, 18, 18, 19, 19, 22, 25, 35, 36, 38, 41, 42, 43, 52, 52, 55, 60, 64, 76, 80, 82, 89, 94, 96, 105, 113, 116, 121, 124, 125, 128, 138, 139, 236, 237, 239, 239, 259, 265, 275, 278, 286, 289, 291, 300], "ζ = 1/2": [-45, -45, -38, -38, -23, -23, -21, -21, -3, -3, 8, 8, 11, 11, 14, 14, 17, 17, 18, 18, 28, 28, 29, 29, 39, 39, 52, 52, 55, 55, 73, 73, 77, 77, 90, 90, 90, 90, 93, 93, 101, 101, 116, 116, 124, 124, 138, 138, 237, 237, 240, 240, 269, 269, 274, 274, 287, 287, 294, 294]}}, "density_of_states": {"bin_width_cm-1": 20, "percent_of_modes": [11, 8, 10, 8, 10, 7, 4, 1, 0, 0, 0, 1, 7, 5, 6, 0], "percent_imaginary": 19.7}, "mean_frequency_cm-1": null, "zero_point_energy_meV_per_atom": null, "vibrational_entropy_J_per_K_mol_atoms": null, "isochoric_heat_capacity_J_per_K_mol_atoms": null}, "ground_state": {"method": "r²SCAN", "program": "our DFT code", "energy_above_hull_meV_per_atom": 33, "magnetic_order": "none"}, "notes_on_the_results": {"notes": ["There are imaginary modes at 6 of the 6 wavevectors that were calculated. The lowest calculated mode is 47i cm⁻¹ at Γ. It has 87% of its kinetic energy on Ag and 12% on S, and moves the atoms mostly along a. So the crystal would distort at 0 K, unless zero-point motion prevents it. Heat can make such a structure stable, which harmonic phonons can't show.", "The sums over the modes don't count as values, since they need every mode to be real. With every imaginary mode, which is 19.7% of all, taken as a real one of the same size, the sums over the zone give a mean frequency of 96 cm⁻¹, a zero-point energy of 17.9 meV per atom, and at 298 K an entropy of 57.7 and a heat capacity of 24.1 J/(K·mol of atoms). The lowest gap in the spectrum runs from 145 to 233 cm⁻¹.", "The remaining notes are on the crystal's structure and ground state.", "The crystal's relaxation moved far from the starting structure.", "Another structure of this formula, one from the Materials Project in space group Fmm2, lies 17 meV per atom below the crystal."]}, "run_times": {"this_property": ["Our DFT code, r²SCAN single point, 83 runs: from 20 s (20 atoms, 6×6×6 k-mesh) to 9.3 min (40 atoms, 108 k-points) on 16 vCPUs, summing to 4.8 h.", "Our DFT code, r²SCAN DFPT permittivity and Born charges with their ground state (20 atoms, 108 k-points, 256-point k-mesh for the density and further k-points of its own for the field's response): 4.6 min on 16 vCPUs (AMD EPYC).", "phonopy, phonon spectrum and thermal properties from given force constants (20 atoms): 4 s on 4 vCPUs (AMD EPYC).", "phonopy, phonon density of states from given force constants (20 atoms): 2 s on 4 vCPUs (AMD EPYC).", "phonopy, phonon dispersion from given force constants (20 atoms): 2 s on 4 vCPUs (AMD EPYC).", "Together these used 77 vCPU-hours."]}}